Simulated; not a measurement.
{"formula": "Pt3SnBi2", "space_group": "Cmcm", "property": "Mössbauer parameters", "of": {"nucleus": "119Sn"}, "method": {"name": "r²SCAN", "program": "dft", "known_error": "In our tests its isomer shifts missed 27 measured ones by 0.12 mm/s on average, and its splittings were typically a quarter off, and too large for tin(II)."}, "notes": ["The parameters are for atoms at rest. Velocities are for the γ ray of 23.87 keV. The splitting has the sign of eQVzz, for the excited level's tabulated quadrupole moment Q of −132 mb (Stone, IAEA, INDC(NDS)-0833, 2021).", "The isomer shift is against CaSnO₃ or SnO₂, from the density at the nucleus by a straight line that is fitted to the measured shifts of 27 sites. How well it ranks similar crystals hasn't been tested.", "Spin–orbit coupling is left out, which can move the gradients at and beside Pt, Sn and Bi. In our tests it moved some heavy elements' by next to nothing, and Bi's in Bi₂Se₃ by over half."], "structure": {"cell": {"a": 12.929, "b": 7.416, "c": 5.543}, "sites": [["Pt", "4a", 0, 0, 0], ["Pt", "8e", 0.3455, 0, 0], ["Sn", "4c", 0, 0.3291, 0.25], ["Bi", "8g", 0.1686, 0.835, 0.25]], "relaxed_in": "r²SCAN", "starting_structure": "a calculated one from the Alexandria database"}, "values": {"sites": {"Sn": {"isomer_shift_mm_per_s": 1.83, "quadrupole_splitting_mm_per_s": -0.42, "Vzz_1e21_V_per_m2": 5.12, "asymmetry": 0.04, "Vzz_axis": "along c"}}}, "ground_state": {"method": "r²SCAN", "program": "dft", "energy_above_hull_meV_per_atom": 16, "magnetic_order": "none"}, "notes_on_the_results": {"notes": ["By Löwdin's projections, Sn's valence shell holds 1.54 s and 2.54 p electrons, of which the p orbital along the axis of Vzz holds 0.80 electrons, and the two across it 0.87 each on average. These counts move charge from anions to cations, so they compare only between sites with like neighbours, and to about 0.03 electron. In our tests an imbalance of under 0.2 electron followed the gradient poorly. In a few test crystals an s electron was worth about +3.6 mm/s of shift, and a p electron −0.4."]}, "run_times": {"this_property": ["r²SCAN single point with electric field gradients (12 atoms, 720 k-points): 17 s on 16 vCPUs (AMD EPYC).", "r²SCAN single point with electric field gradients (12 atoms, 320 k-points): 35 s on 4 vCPUs (AMD EPYC).", "r²SCAN single point (12 atoms, 320 k-points): 60 s on 4 vCPUs (AMD EPYC).", "Together these used 11 vCPU-minutes."]}}